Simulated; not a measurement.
{"fragment": "Si3H8", "formula": "Si3H8", "covered_by": "Cl*, 14 in the cell, or 8.9 a nm²", "face": "IrSi(011)", "about": "Part of a network of reactions for the thermal atomic layer deposition of IrSi on itself. The slab was cut from the crystal at rev-vdW-DF2's lattice (a = 5.556, b = 3.295, c = 6.265 Å), and is 7.4 Å thick, with its lowest 50% of atoms held and Si outermost. In rev-vdW-DF2 it had the lowest surface energy, by only 1 to 3%, of 38 endings of 9 low-index faces that aren't polar, each in its smallest cell, at chemical potentials midway between those of the film's equilibria with its two neighbouring solids. In rev-vdW-DF2's tests of this slab with Cl, CO and an adatom, a finer k-mesh than the energies' moved an energy of adsorption by up to 0.03 eV (1.6%), and more held layers by 0.07 eV (4.1%), where the percentages are of those energies' mean size.", "method": "Plane-wave PAW DFT in our DFT code. rev-vdW-DF2 made the structures and vibrations, from starts that learned potentials proposed, and r²SCAN+rVV10, optB88-vdW and RPBE are single points on those structures. optB88-vdW is close kin to rev-vdW-DF2, so their agreement shows little. RPBE has no dispersion, so it binds large fragments too weakly, to the slab and to each other. A star marks what is adsorbed. Energies are electronic, with no zero-point energy unless they say so. PET-MAD ran with D3 dispersion. The slab is Ir48Si48, with its lowest 48 atoms held, in a cell of 1.57 nm² by 27.5 Å, with a dipole correction. Its k-mesh is 2×2 shifted for structures and 2×2 shifted for energies, which are extrapolated from a Gaussian smearing of 0.2 eV. Each energy had a search for lower electronic states. rev-vdW-DF2's also tested for a magnet, and the other methods have spin only where it found one. In a bond or a structure the slab's atoms are marked (s) and the layer's (l), and z is from the slab's highest atom under the layer alone. Atoms count as bonded within 1.22 times the sum of their covalent radii plus 0.1 Å, and hollows of different stacking aren't told apart. Wavenumbers are with the slab held still, so by the reduced mass the stretch of a bond to one of its atoms is too low, by up to about half where that atom is much the lighter. The layer is held still too, so the stretch of a heavy atom's bond to one of its light atoms can be several times too low. The layer's copies are spectators, and whatever the equation names is added to them. Every structure has that same count, which stay whole on the slab but are arranged anew, and its energy is taken against the layer alone, as its own search arranged it, which needn't be the lowest way. What is added can squeeze the spectators into the rest of a small cell, which can cost more than on a wide face at this coverage. Only a metal atom that is added, bare or in a complex, may bond to spectators, and not if one of its ligands is their like. Any other bond to one counts as another species, and so as another step. Whether such a layer would form, or last at a process's temperature, isn't tested here.", "the_layer_alone_in_rev-vdW-DF2": {"copies_by_their_bonds": {"Cl to 1 Si": 8, "Cl to 2 Ir": 6}}, "known_errors": ["Against 9 binding energies of H, O and small molecules on Ru, Rh and Ir, derived from measurements, the mean absolute error was 0.33 eV (29% of the mean size) in rev-vdW-DF2, 0.49 (43%) in r²SCAN+rVV10, 0.33 (29%) in optB88-vdW and 0.29 (25%) in RPBE. In rev-vdW-DF2, all of them were too strong. RPBE's error is mostly that of NH₃ and two alkanes, which it binds too weakly or not at all. In rev-vdW-DF2, 7 differences between them of over 0.2 eV (0.61 on average) were 25% off, and 100% had the right sign. So rev-vdW-DF2 missed our pass mark (0.2 eV and 25%, with differences under 50% off and 85% right in sign). Trends between faces are barely tested. No measured case had a halogen, a precursor or a large ligand, or was on Mo or a compound.", "That check is of clean faces. Among spectators only two values were checked, water's binding among O on Ru and CO's barrier to burning among O on Rh (with 0.44 of a layer, against the measured 0.5), and the mean absolute error was 0.18 eV (20% of the mean size) in rev-vdW-DF2, 0.33 (37%) in r²SCAN+rVV10, 0.18 (21%) in optB88-vdW and 0.27 (30%) in RPBE. These are too few for a pass.", "A lower arrangement may exist. A fragment that is no step's reactant has seldom had such a start.", "Of 161 random states and tops on covered faces, a search twice as long from another seed found one lower by over 0.1 eV for 29 (18%), by 1.12 eV at most, and only a higher one for 25. It found one for 1 of the 2 that had none.", "In 14 random cases with no spin in the narrower cells, VASP's r²SCAN+rVV10 gave the saddles' heights over their two ends within 0.008 eV of this program's on average (1.0% of their mean size), and 0.04 eV at worst."], "search": "The learned potential PET-MAD relaxed 56 starts, and then 32 changes to the lowest. The starts brought the free molecule down onto the layer or into a hole in it, or took its poses from the clean face, so a lower form may lie behind a barrier. Some were set aside, as a spectator rose out of contact with the slab (5 starts). Another learned potential relaxed the lowest again. DFT relaxed 5 of the proposed structures.", "reaction": "Si3H8(g) → Si3H8*", "its_energy_eV": {"covered": {"rev-vdW-DF2": -0.39, "r²SCAN+rVV10": -0.36, "optB88-vdW": -0.56, "RPBE": 0.25, "range": "0.81 eV, 208% of their mean size (0.20 eV without RPBE)", "signs": "differ, but only by RPBE's"}, "clean": {"rev-vdW-DF2": -0.59, "r²SCAN+rVV10": -0.7, "optB88-vdW": -0.63, "RPBE": 0.42}}, "rise_from_the_clean_face_eV": {"rev-vdW-DF2": 0.2, "r²SCAN+rVV10": 0.34, "optB88-vdW": 0.07, "RPBE": -0.17, "range": "0.51 eV, 262% of their mean size (0.27 eV without RPBE)", "signs": "differ, but only by RPBE's"}, "in_rev-vdW-DF2": {"bonded": "it lies clear of the slab", "bonded_on_the_clean_face": "H to 1 Ir", "bonds_to_the_slab_Å": "none, and the nearest contact is 3.91 Å", "own_bonds_Å": {"Si1–H2": 1.5, "Si1–H3": 1.49, "Si1–H4": 1.49, "Si1–Si5": 2.35, "Si5–H6": 1.5, "Si5–H7": 1.49, "Si5–Si8": 2.35, "Si8–H9": 1.49, "Si8–H10": 1.49, "Si8–H11": 1.5}, "bader_charge_e": 0.03, "bader_charges_e": {"Si1": 1.94, "Si5": 1.27, "Si8": 1.94}, "work_function_eV": {"the_layer_alone": 5.97, "with_it": 5.97}, "wavenumbers_cm-1": "28 32 34 48 49 86 100 106 108 319 370 409 425 452 545 571 683 693 842 856 893 912 916 917 923 2123 2137 2141 2152 2153 2156 2158 2165", "to_the_nearest_spectators_Å": ["H7–Cl(l) 2.76", "H7–Cl(l) 2.99", "H7–Cl(l) 3.04"], "structure_Å": "Si1 0.00 0.00 4.98; H2 0.19 1.31 4.29; H3 1.05 -0.94 4.50; H4 0.18 0.20 6.45; Si5 -2.14 -0.86 4.53; H6 -3.16 -0.05 5.27; H7 -2.43 -0.71 3.07; Si8 -2.37 -3.12 5.09; H9 -1.26 -3.92 4.48; H10 -2.32 -3.30 6.57; H11 -3.67 -3.66 4.59; Cl(l) -0.70 -0.11 1.01; Cl(l) -4.86 0.58 1.91; Cl(l) -2.86 -2.92 1.03"}, "notes": ["Si3H8* is bound differently on the clean face (H to 1 Ir), so the two faces' values are of unlike states."], "doubts": ["Some of these results are doubtful; see the notes after them."], "notes_on_the_results": {"doubts": ["In rev-vdW-DF2 3 of 5 starts of Si3H8* on the clean face didn't stay as they were. The lowest of those became SiH3SiH2SiH2* + H*, 0.68 eV below the given state, which may be short-lived.", "On PET-MAD 49 of 112 starts of Si3H8* on the clean face broke up, so it may split as it lands. Its state is only the lowest that stayed whole."]}, "run_times": ["a search for a fragment's layers with the learned potential PET-MAD (120 atoms): 4,595 s on 16 vCPUs (AMD EPYC).", "anneals by molecular dynamics, and relaxations with a learned potential, and not DFT (110 atoms): 106 s on one shared H100.", "relaxations with a learned potential, and not DFT, 2 runs (110 to 121 atoms): 1 to 2 s each on one shared H100.", "rev-vdW-DF2 relaxation of a slab in our DFT code, 9 runs (110 to 121 atoms): 137 to 602 s each on 16 vCPUs (AMD EPYC, Intel Xeon).", "rev-vdW-DF2 single point on a slab in our DFT code, with a search for lower electronic states, 4 runs (110 to 121 atoms): 35 to 901 s each on 16 vCPUs (AMD EPYC, Intel Xeon).", "a search for a fragment's poses with the learned potential PET-MAD (107 atoms): 722 s on 16 vCPUs (AMD EPYC).", "a search for a fragment's poses among spectators with the learned potential PET-MAD (121 atoms): 353 s on 16 vCPUs (AMD EPYC).", "r²SCAN+rVV10 single point on a slab in our DFT code, with a search for lower electronic states, 2 runs (110 to 121 atoms): 374 to 416 s each on 16 vCPUs (Intel Xeon).", "optB88-vdW single point on a slab in our DFT code, with a search for lower electronic states, 2 runs (110 to 121 atoms): 38 to 73 s each on 16 vCPUs (AMD EPYC, Intel Xeon).", "RPBE single point on a slab in our DFT code, with a search for lower electronic states, 2 runs (110 to 121 atoms): 28 to 31 s each on 16 vCPUs (AMD EPYC).", "rev-vdW-DF2 force constants of an adsorbate by finite differences in our DFT code, 2 runs (121 atoms): 859 to 1,685 s each on 16 vCPUs (AMD EPYC, Intel Xeon)."]}